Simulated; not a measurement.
{"formula": "Ag2Sn3Se4", "space_group": "C2/m", "property": "surface energy and band edges", "of": {"face": "(1 0 -1)", "termination": "half a plane of Sn, with Se at 0.92 Å beneath it as cut"}, "method": {"name": "r²SCAN+rVV10 on a slab", "program": "dft"}, "notes": ["The cut leaves half of one plane on each side, and a face that ends in a whole plane can have very different values.", "The cut breaks 6.4 Sn–Se (2.99 to 3.02 Å) and 4.3 Ag–Se (2.73 Å) bonds per nm², besides 4.3 Ag–Sn (3.57 Å) contacts, for the two new faces together.", "The slab is bare and stoichiometric. A learned potential (PET-OMat) chose its cut and starting positions, from which r²SCAN+rVV10 relaxed it.", "The values leave out spin–orbit coupling.", "The remaining notes are on the crystal's structure and ground state.", "r²SCAN+rVV10 puts Cu's and Ag's filled d levels too high, so such a compound's gap is typically 0.6 to 1.1 eV too narrow, and can close."], "caution": "Some of these results are doubtful; see the notes after them.", "values": {"surface_energy_J_per_m2": null, "ionisation_energy_eV": null, "electron_affinity_eV": null}, "structure": {"cell": {"a": 13.814, "b": 4.287, "c": 9.488, "beta": 127.76}, "sites": [["Ag", "4i", 0.3123, 0, 0.6225], ["Sn", "2a", 0, 0, 0], ["Sn", "4i", 0.3775, 0, 0.2548], ["Se", "4i", 0.0627, 0, 0.3623], ["Se", "4i", 0.317, 0, 0.9146]], "relaxed_in": "r²SCAN+rVV10", "starting_structure": "a calculated one from the Alexandria database", "slab": {"atoms": 54, "thickness_A": 14.2, "surface_cell": {"a": 8.57, "b": 10.97, "gamma": 90.0}}}, "ground_state": {"method": "r²SCAN+rVV10", "program": "dft", "energy_above_hull_meV_per_atom": 73, "magnetic_order": "none"}, "notes_on_the_results": {"notes": ["More than 3.5 Å below the face, neighbouring atoms move 1.1 Å against each other as the slab relaxes, so it may no longer be a piece of this crystal. So its figures are unreliable, and none is given as a value."], "on_the_method": {"known_error": "None applies, since it gives no value."}}, "run_times": {"this_property": ["The learned potential PET-OMat, first guess at the structure, which DFT may not use (9 atoms): 9 s on 4 vCPUs (AMD EPYC).", "The learned potential PET-OMat, screening and relaxations of candidate slabs, 3 runs (at most 128 atoms): from 42 s (1 face) to 8.3 min (15 faces) on 16 vCPUs (AMD EPYC), summing to 11 min.", "r²SCAN+rVV10 relaxation in a fixed cell, 7 runs (cell with vacuum): from 38 s (18 atoms, 36 k-points, 8 steps) to 5.9 min (90 atoms, 6 k-points, 8 steps) on 16 vCPUs (Intel Xeon), summing to 18 min.", "r²SCAN+rVV10 single point, 11 runs: from 12 s (18 atoms, 28 k-points, cell with vacuum) to 3.7 min (90 atoms, 8 k-points, cell with vacuum) on 16 vCPUs (Intel Xeon), summing to 11 min.", "r²SCAN+rVV10 single point, 3 runs: from 36 s (9 atoms, 140 k-points) to 37 s (9 atoms, 144 k-points) on 4 vCPUs (Intel Xeon), summing to 1.8 min.", "r²SCAN+rVV10 single point with band energies, 3 runs (cell with vacuum): from 60 s (27 atoms, 28 k-points, bands at 32 k-points) to 5.5 min (90 atoms, 8 k-points, bands at 17 k-points) on 16 vCPUs (Intel Xeon), summing to 8.1 min.", "r²SCAN+rVV10 single point with band energies (9 atoms, 81 k-points, bands at 1 k-point): 16 s on 4 vCPUs (Intel Xeon).", "HSE06 single point with band energies (9 atoms, 81 k-points, bands at 8 k-points): 45 s on 16 vCPUs (Intel Xeon).", "HSE06 single point (9 atoms, 81 k-points): 1.8 min on 16 vCPUs (AMD EPYC).", "HSE06 single point, 3 runs (cell with vacuum): from 36 s (18 atoms, 16 k-points) to 20 min (54 atoms, 6 k-points) on 16 vCPUs, summing to 26 min.", "Together these used 21 vCPU-hours.", "These runs were for 4 cuts of its faces together."]}}